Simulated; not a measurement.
{"material": "amorphous B₀.₉Y₀.₁O₀.₉₁N₀.₃₉ on GaN", "family": "amorphous insulators on GaN and silicon carbide", "design": {"channel": "GaN", "host": "B", "guest": "Y", "share": 0.1, "nitrogen": 0.3}, "what": "one periodic stack of amorphous B₀.₉Y₀.₁O₀.₉₁N₀.₃₉ and GaN(0001), with two interfaces", "formula": "Ga120Y6B54H18N146O60", "method": "Quenched from the melt with the learned potential PET-MAD, and partly relaxed in r²SCAN with the channel's inner planes held. The barriers use this stack's line-up, HSE06 edges for the channel, and dielectric-dependent PBE0 edges for the vibrating glass. The channel is two mirrored halves, whose backs are capped with hydrogen and face each other across a gap.", "check_against_measurements": {"summary": "Barriers for holes were compared with 18 photoemission values from three groups, mostly of simple oxides on GaN. A change of insulator within one group's values was 0.63 eV off, against 1.03 eV for predicting no change, but among the metal oxides alone it was hardly better than predicting no change. Barriers for electrons failed the same check (1.6 eV off, no better than no change), and oxynitrides, the interface's own dipole and the other properties are unchecked.", "properties": {"barrier for holes": {"bar": "missed, with an error in a change of 0.63 eV, where 0.5 was allowed and predicting no change gives 1.03", "least_change_taken_as_resolved": "0.65 eV"}}, "failed": {"barrier for electrons": "an error in a change of 1.63 eV, against a bar of 0.50 and 1.60 for predicting no change"}}, "known_limit": "Against 12 measured cases on GaN and SiC, ten of this method's conduction edges were within about 0.8 eV, as often high as low. MgO's was about 3 eV too low, and that of an oxide of Al and Ti 1.5 eV too high. So a change in the barrier for electrons between insulators was no better than predicting none.", "caveats": ["By our own rule, a cell is partly crystallised if its cations' strongest Bragg peak is over half a perfect crystal's. Glassy ones have 0.15 to 0.4 of it, and some lie between.", "The hybrid's gaps of these glasses can miss those of real films by about 2 eV either way. Silica's is 9.9 eV against a measured 8.9 (Afanas'ev and Stesmans, 2000), and MgO's barriers on GaN are 2.3 eV for holes and 0.1 for electrons, against a measured 1.2 and 2.8 (Supardan and colleagues, 2019)."], "quench_ps": 13.8, "partly_crystallised": false, "strongest_bragg_peak_of_the_cations": 0.166, "barriers_ev": {"electrons": 3.513, "holes": 0.387}, "r2scan_gap_at_one_k_point_ev": 0.254, "largest_force_left_ev_angstrom": 0.332, "structure_from_learned_potential": {"lattice_angstrom": [[9.567, 5.524, 0.0], [-9.567, 5.524, 0.0], [0.0, 0.0, 47.63]], "sites_fractional": [["Ga", 0.9988, 0.498, 0.5879], ["Ga", 0.1731, 0.8379, 0.5907], ["Ga", 0.9944, 0.998, 0.584], ["Ga", 0.1606, 0.3381, 0.5913], ["Ga", 0.3301, 0.665, 0.5848], ["Ga", 0.3274, 0.1626, 0.5899], ["Ga", 0.5076, 0.5042, 0.589], ["Ga", 0.6583, 0.8271, 0.588], ["Ga", 0.5051, 0.0028, 0.5875], ["Ga", 0.6701, 0.3295, 0.5881], ["Ga", 0.8317, 0.6536, 0.5915], ["Ga", 0.8367, 0.1749, 0.5934], ["N", 0.1664, 0.6697, 0.5759], ["N", 0.3374, 0.0034, 0.5753], ["N", 0.1622, 0.1696, 0.5766], ["N", 0.3367, 0.4995, 0.577], ["N", 0.4959, 0.8305, 0.5735], ["N", 0.4976, 0.331, 0.5777], ["N", 0.6729, 0.6692, 0.5757], ["N", 0.8259, 0.9976, 0.5773], ["N", 0.6712, 0.1638, 0.575], ["N", 0.8334, 0.4978, 0.5729], ["N", 0.9994, 0.8304, 0.578], ["N", 0.0001, 0.3328, 0.5742], ["Ga", 0.1652, 0.6666, 0.5342], ["Ga", 0.3341, 0.0005, 0.5345], ["Ga", 0.1673, 0.1689, 0.5346], ["Ga", 0.3335, 0.4988, 0.5346], ["Ga", 0.4999, 0.8337, 0.5332], ["Ga", 0.5004, 0.3328, 0.5352], ["Ga", 0.6686, 0.6672, 0.5346], ["Ga", 0.831, 0.0011, 0.5348], ["Ga", 0.6686, 0.1669, 0.5345], ["Ga", 0.8335, 0.4997, 0.5336], ["Ga", 0.9993, 0.8307, 0.535], ["Ga", 0.9994, 0.3328, 0.5345], ["N", 0.0, 0.5, 0.5211], ["N", 0.1667, 0.8333, 0.5211], ["N", 0.0, 0.0, 0.5211], ["N", 0.1667, 0.3333, 0.5211], ["N", 0.3333, 0.6667, 0.5211], ["N", 0.3333, 0.1667, 0.5211], ["N", 0.5, 0.5, 0.5211], ["N", 0.6667, 0.8333, 0.5211], ["N", 0.5, 0.0, 0.5211], ["N", 0.6667, 0.3333, 0.5211], ["N", 0.8333, 0.6667, 0.5211], ["N", 0.8333, 0.1667, 0.5211], ["Ga", 0.0, 0.5, 0.48], ["Ga", 0.1667, 0.8333, 0.48], ["Ga", 0.0, 0.0, 0.48], ["Ga", 0.1667, 0.3333, 0.48], ["Ga", 0.3333, 0.6667, 0.48], ["Ga", 0.3333, 0.1667, 0.48], ["Ga", 0.5, 0.5, 0.48], ["Ga", 0.6667, 0.8333, 0.48], ["Ga", 0.5, 0.0, 0.48], ["Ga", 0.6667, 0.3333, 0.48], ["Ga", 0.8333, 0.6667, 0.48], ["Ga", 0.8333, 0.1667, 0.48], ["N", 0.1667, 0.6667, 0.4666], ["N", 0.3333, 1.0, 0.4666], ["N", 0.1667, 0.1667, 0.4666], ["N", 0.3333, 0.5, 0.4666], ["N", 0.5, 0.8333, 0.4666], ["N", 0.5, 0.3333, 0.4666], ["N", 0.6667, 0.6667, 0.4666], ["N", 0.8333, 1.0, 0.4666], ["N", 0.6667, 0.1667, 0.4666], ["N", 0.8333, 0.5, 0.4666], ["N", 0.0, 0.8333, 0.4666], ["N", 1.0, 0.3333, 0.4666], ["Ga", 0.1667, 0.6667, 0.4255], ["Ga", 0.3333, 1.0, 0.4255], ["Ga", 0.1667, 0.1667, 0.4255], ["Ga", 0.3333, 0.5, 0.4255], ["Ga", 0.5, 0.8333, 0.4255], ["Ga", 0.5, 0.3333, 0.4255], ["Ga", 0.6667, 0.6667, 0.4255], ["Ga", 0.8333, 1.0, 0.4255], ["Ga", 0.6667, 0.1667, 0.4255], ["Ga", 0.8333, 0.5, 0.4255], ["Ga", 0.0, 0.8333, 0.4255], ["Ga", 1.0, 0.3333, 0.4255], ["N", 0.0, 0.5, 0.412], ["N", 0.1667, 0.8333, 0.412], ["N", 0.0, 0.0, 0.412], ["N", 0.1667, 0.3333, 0.412], ["N", 0.3333, 0.6667, 0.412], ["N", 0.3333, 0.1667, 0.412], ["N", 0.5, 0.5, 0.412], ["N", 0.6667, 0.8333, 0.412], ["N", 0.5, 0.0, 0.412], ["N", 0.6667, 0.3333, 0.412], ["N", 0.8333, 0.6667, 0.412], ["N", 0.8333, 0.1667, 0.412], ["Ga", 0.0, 0.5, 0.371], ["Ga", 0.1667, 0.8333, 0.371], ["Ga", 0.0, 0.0, 0.371], ["Ga", 0.1667, 0.3333, 0.371], ["Ga", 0.3333, 0.6667, 0.371], ["Ga", 0.3333, 0.1667, 0.371], ["Ga", 0.5, 0.5, 0.371], ["Ga", 0.6667, 0.8333, 0.371], ["Ga", 0.5, 0.0, 0.371], ["Ga", 0.6667, 0.3333, 0.371], ["Ga", 0.8333, 0.6667, 0.371], ["Ga", 0.8333, 0.1667, 0.371], ["N", 0.1667, 0.6667, 0.3575], ["N", 0.3333, 1.0, 0.3575], ["N", 0.1667, 0.1667, 0.3575], ["N", 0.3333, 0.5, 0.3575], ["N", 0.5, 0.8333, 0.3575], ["N", 0.5, 0.3333, 0.3575], ["N", 0.6667, 0.6667, 0.3575], ["N", 0.8333, 1.0, 0.3575], ["N", 0.6667, 0.1667, 0.3575], ["N", 0.8333, 0.5, 0.3575], ["N", 0.0, 0.8333, 0.3575], ["N", 1.0, 0.3333, 0.3575], ["H", 0.3333, 1.0, 0.3361], ["H", 0.1667, 0.1667, 0.3361], ["H", 0.3333, 0.5, 0.3361], ["H", 0.5, 0.8333, 0.3361], ["H", 0.6667, 0.6667, 0.3361], ["H", 0.6667, 0.1667, 0.3361], ["H", 0.8333, 0.5, 0.3361], ["H", 0.0, 0.8333, 0.3361], ["H", 1.0, 0.3333, 0.3361], ["Ga", 0.0066, 0.4977, 0.0023], ["Ga", 0.1665, 0.8262, 0.0009], ["Ga", 0.0007, 0.9913, 0.999], ["Ga", 0.1648, 0.3249, 0.0022], ["Ga", 0.3372, 0.6639, 0.0062], ["Ga", 0.3418, 0.1653, 0.9984], ["Ga", 0.509, 0.5026, 0.9991], ["Ga", 0.6633, 0.839, 0.0025], ["Ga", 0.5115, 0.9921, 0.0022], ["Ga", 0.6675, 0.3293, 0.0007], ["Ga", 0.8311, 0.671, 0.9986], ["Ga", 0.8365, 0.1651, 0.0017], ["N", 0.1683, 0.6618, 0.0157], ["N", 0.3392, 0.9946, 0.0114], ["N", 0.1703, 0.1585, 0.0123], ["N", 0.3367, 0.4946, 0.0126], ["N", 0.4977, 0.8262, 0.0182], ["N", 0.5021, 0.3339, 0.0134], ["N", 0.6655, 0.6709, 0.0141], ["N", 0.8374, 0.9975, 0.0136], ["N", 0.6687, 0.1644, 0.0146], ["N", 0.8373, 0.5013, 0.0111], ["N", 0.0023, 0.8273, 0.014], ["N", 0.9998, 0.3309, 0.0148], ["Ga", 0.1662, 0.6665, 0.0561], ["Ga", 0.334, 0.9995, 0.0539], ["Ga", 0.1671, 0.1643, 0.054], ["Ga", 0.3346, 0.4985, 0.0548], ["Ga", 0.5004, 0.8332, 0.0575], ["Ga", 0.4998, 0.3334, 0.0543], ["Ga", 0.6664, 0.6669, 0.0548], ["Ga", 0.8345, 0.9995, 0.0548], ["Ga", 0.667, 0.1668, 0.0552], ["Ga", 0.8337, 0.5009, 0.0539], ["Ga", 0.9998, 0.8324, 0.0545], ["Ga", 0.9996, 0.333, 0.0555], ["N", 0.0, 0.5, 0.068], ["N", 0.1667, 0.8333, 0.068], ["N", 0.0, 0.0, 0.068], ["N", 0.1667, 0.3333, 0.068], ["N", 0.3333, 0.6667, 0.068], ["N", 0.3333, 0.1667, 0.068], ["N", 0.5, 0.5, 0.068], ["N", 0.6667, 0.8333, 0.068], ["N", 0.5, 0.0, 0.068], ["N", 0.6667, 0.3333, 0.068], ["N", 0.8333, 0.6667, 0.068], ["N", 0.8333, 0.1667, 0.068], ["Ga", 0.0, 0.5, 0.1091], ["Ga", 0.1667, 0.8333, 0.1091], ["Ga", 0.0, 0.0, 0.1091], ["Ga", 0.1667, 0.3333, 0.1091], ["Ga", 0.3333, 0.6667, 0.1091], ["Ga", 0.3333, 0.1667, 0.1091], ["Ga", 0.5, 0.5, 0.1091], ["Ga", 0.6667, 0.8333, 0.1091], ["Ga", 0.5, 0.0, 0.1091], ["Ga", 0.6667, 0.3333, 0.1091], ["Ga", 0.8333, 0.6667, 0.1091], ["Ga", 0.8333, 0.1667, 0.1091], ["N", 0.1667, 0.6667, 0.1225], ["N", 0.3333, 1.0, 0.1225], ["N", 0.1667, 0.1667, 0.1225], ["N", 0.3333, 0.5, 0.1225], ["N", 0.5, 0.8333, 0.1225], ["N", 0.5, 0.3333, 0.1225], ["N", 0.6667, 0.6667, 0.1225], ["N", 0.8333, 1.0, 0.1225], ["N", 0.6667, 0.1667, 0.1225], ["N", 0.8333, 0.5, 0.1225], ["N", 0.0, 0.8333, 0.1225], ["N", 1.0, 0.3333, 0.1225], ["Ga", 0.1667, 0.6667, 0.1636], ["Ga", 0.3333, 1.0, 0.1636], ["Ga", 0.1667, 0.1667, 0.1636], ["Ga", 0.3333, 0.5, 0.1636], ["Ga", 0.5, 0.8333, 0.1636], ["Ga", 0.5, 0.3333, 0.1636], ["Ga", 0.6667, 0.6667, 0.1636], ["Ga", 0.8333, 1.0, 0.1636], ["Ga", 0.6667, 0.1667, 0.1636], ["Ga", 0.8333, 0.5, 0.1636], ["Ga", 0.0, 0.8333, 0.1636], ["Ga", 1.0, 0.3333, 0.1636], ["N", 0.0, 0.5, 0.177], ["N", 0.1667, 0.8333, 0.177], ["N", 0.0, 0.0, 0.177], ["N", 0.1667, 0.3333, 0.177], ["N", 0.3333, 0.6667, 0.177], ["N", 0.3333, 0.1667, 0.177], ["N", 0.5, 0.5, 0.177], ["N", 0.6667, 0.8333, 0.177], ["N", 0.5, 0.0, 0.177], ["N", 0.6667, 0.3333, 0.177], ["N", 0.8333, 0.6667, 0.177], ["N", 0.8333, 0.1667, 0.177], ["Ga", 0.0, 0.5, 0.2181], ["Ga", 0.1667, 0.8333, 0.2181], ["Ga", 0.0, 0.0, 0.2181], ["Ga", 0.1667, 0.3333, 0.2181], ["Ga", 0.3333, 0.6667, 0.2181], ["Ga", 0.3333, 0.1667, 0.2181], ["Ga", 0.5, 0.5, 0.2181], ["Ga", 0.6667, 0.8333, 0.2181], ["Ga", 0.5, 0.0, 0.2181], ["Ga", 0.6667, 0.3333, 0.2181], ["Ga", 0.8333, 0.6667, 0.2181], ["Ga", 0.8333, 0.1667, 0.2181], ["N", 0.1667, 0.6667, 0.2316], ["N", 0.3333, 1.0, 0.2316], ["N", 0.1667, 0.1667, 0.2316], ["N", 0.3333, 0.5, 0.2316], ["N", 0.5, 0.8333, 0.2316], ["N", 0.5, 0.3333, 0.2316], ["N", 0.6667, 0.6667, 0.2316], ["N", 0.8333, 1.0, 0.2316], ["N", 0.6667, 0.1667, 0.2316], ["N", 0.8333, 0.5, 0.2316], ["N", 0.0, 0.8333, 0.2316], ["N", 1.0, 0.3333, 0.2316], ["H", 0.3333, 1.0, 0.253], ["H", 0.1667, 0.1667, 0.253], ["H", 0.3333, 0.5, 0.253], ["H", 0.5, 0.8333, 0.253], ["H", 0.6667, 0.6667, 0.253], ["H", 0.6667, 0.1667, 0.253], ["H", 0.8333, 0.5, 0.253], ["H", 0.0, 0.8333, 0.253], ["H", 1.0, 0.3333, 0.253], ["O", 0.1643, 0.4132, 0.7204], ["O", 0.4166, 0.5464, 0.7888], ["N", 0.9191, 0.2044, 0.6295], ["O", 0.8884, 0.5452, 0.8374], ["Y", 0.5982, 0.0047, 0.7557], ["O", 0.1351, 0.3157, 0.965], ["N", 0.1646, 0.9955, 0.67], ["N", 0.3896, 0.1776, 0.9588], ["N", 0.1336, 0.7815, 0.9012], ["O", 0.1702, 0.1827, 0.7012], ["O", 0.6579, 0.2015, 0.7409], ["B", 0.0058, 0.8748, 0.756], ["B", 0.1861, 0.7074, 0.8843], ["N", 0.7493, 0.9667, 0.7251], ["O", 0.9051, 0.3562, 0.795], ["B", 0.6075, 0.6268, 0.7184], ["O", 0.782, 0.9201, 0.8005], ["B", 0.0018, 0.6354, 0.8209], ["O", 0.6864, 0.4793, 0.8692], ["B", 0.4364, 0.4555, 0.8048], ["N", 0.5903, 0.9282, 0.9688], ["O", 0.6096, 0.2443, 0.8027], ["O", 0.9338, 0.183, 0.7701], ["B", 0.1992, 0.6723, 0.9602], ["B", 0.5389, 0.2625, 0.9467], ["B", 0.5801, 0.9463, 0.9092], ["Y", 0.4857, 0.1676, 0.8781], ["B", 0.7635, 0.7998, 0.8135], ["B", 0.9951, 0.6234, 0.6955], ["B", 0.0152, 0.3654, 0.6364], ["O", 0.4293, 0.5819, 0.6632], ["N", 0.5069, 0.3881, 0.794], ["B", 0.9228, 0.8265, 0.948], ["B", 0.4715, 0.6893, 0.7905], ["O", 0.7004, 0.0338, 0.9233], ["O", 0.2705, 0.1295, 0.6271], ["Y", 0.4436, 0.7548, 0.8569], ["B", 0.6121, 0.4188, 0.6905], ["N", 0.6363, 0.1502, 0.8471], ["O", 0.529, 0.3141, 0.7478], ["B", 0.268, 0.9507, 0.7635], ["B", 0.6572, 0.9438, 0.7016], ["O", 0.0003, 0.9501, 0.9619], ["O", 0.0399, 0.3955, 0.6681], ["O", 0.6094, 0.3048, 0.7019], ["O", 0.0615, 0.1485, 0.6594], ["O", 0.1836, 0.5976, 0.898], ["B", 0.6624, 0.175, 0.8182], ["O", 0.3396, 0.753, 0.6353], ["B", 0.0827, 0.9851, 0.8611], ["O", 0.7275, 0.6816, 0.7987], ["B", 0.9421, 0.1047, 0.6428], ["O", 0.4791, 0.6166, 0.7233], ["B", 0.604, 0.2736, 0.7299], ["B", 0.586, 0.4121, 0.7675], ["B", 0.2791, 0.83, 0.6458], ["N", 0.2096, 0.8802, 0.6293], ["O", 0.543, 0.2817, 0.9184], ["B", 0.9887, 0.7372, 0.9044], ["O", 0.703, 0.9475, 0.6747], ["O", 0.2906, 0.6347, 0.7435], ["B", 0.1682, 0.4295, 0.9497], ["O", 0.4497, 0.2496, 0.8358], ["B", 0.7882, 0.6539, 0.776], ["B", 0.2752, 0.5498, 0.903], ["B", 0.7487, 0.8766, 0.6582], ["O", 0.07, 0.777, 0.828], ["O", 0.4943, 0.7598, 0.8141], ["B", 0.3206, 0.0949, 0.9367], ["B", 0.9448, 0.371, 0.6895], ["B", 0.8003, 0.8757, 0.7315], ["N", 0.2965, 0.8659, 0.6761], ["Y", 0.4319, 0.4298, 0.9146], ["O", 0.9292, 0.4891, 0.6973], ["O", 0.3896, 0.5829, 0.8862], ["N", 0.7321, 0.1137, 0.8014], ["B", 0.8366, 0.9357, 0.8529], ["B", 0.734, 0.5662, 0.8948], ["B", 0.8647, 0.2215, 0.7867], ["B", 0.4707, 0.8301, 0.9522], ["N", 0.9699, 0.467, 0.6265], ["O", 0.7185, 0.5238, 0.7644], ["B", 0.4262, 0.6685, 0.7421], ["B", 0.8309, 0.4462, 0.6283], ["O", 0.5613, 0.5447, 0.6276], ["B", 0.2155, 0.0065, 0.641], ["B", 0.4103, 0.8942, 0.6916], ["Y", 0.2395, 0.4002, 0.6741], ["B", 0.1639, 0.8756, 0.6831], ["N", 0.0557, 0.7578, 0.696], ["O", 0.6059, 0.5156, 0.7072], ["O", 0.3872, 0.9631, 0.7682], ["N", 0.1936, 0.9582, 0.8633], ["B", 0.7558, 0.0115, 0.816], ["B", 0.3989, 0.3319, 0.8484], ["B", 0.5457, 0.6478, 0.6471], ["B", 0.6601, 0.0476, 0.8596], ["O", 0.7776, 0.7982, 0.8421], ["B", 0.5229, 0.2906, 0.8106], ["O", 0.9584, 0.8206, 0.9207], ["Y", 0.9876, 0.1743, 0.7276], ["O", 0.6168, 0.4328, 0.6625], ["O", 0.1618, 0.4013, 0.6277], ["B", 0.174, 0.8306, 0.8473], ["N", 0.6596, 0.5838, 0.9159], ["O", 0.3728, 0.3027, 0.8756], ["N", 0.5591, 0.9648, 0.8812], ["O", 0.1511, 0.7598, 0.9637], ["O", 0.8809, 0.254, 0.7034], ["N", 0.5185, 0.9224, 0.7073], ["O", 0.8581, 0.9565, 0.64], ["O", 0.8205, 0.147, 0.9639], ["N", 0.8044, 0.7033, 0.9608], ["B", 0.4811, 0.8352, 0.6293], ["B", 0.0068, 0.4765, 0.783], ["B", 0.1718, 0.5054, 0.7396], ["O", 0.5082, 0.7572, 0.7643], ["O", 0.0478, 0.5978, 0.7982], ["O", 0.6838, 0.7342, 0.6597], ["O", 0.0627, 0.4747, 0.7578], ["N", 0.75, 0.0, 0.8465], ["N", 0.8825, 0.6238, 0.8889], ["O", 0.5407, 0.9726, 0.6245], ["N", 0.2429, 0.7573, 0.8571], ["N", 0.1488, 0.9422, 0.7591], ["B", 0.8313, 0.5516, 0.8623], ["O", 0.6528, 0.3104, 0.9627], ["B", 0.1293, 0.1009, 0.6782], ["O", 0.5485, 0.7588, 0.6241], ["N", 0.7965, 0.5632, 0.6273], ["B", 0.6654, 0.5181, 0.6397], ["O", 0.5491, 0.5235, 0.9604], ["O", 0.3477, 0.7224, 0.9651], ["B", 0.2045, 0.928, 0.8942], ["O", 0.1183, 0.5266, 0.9614], ["N", 0.2865, 0.0391, 0.9118], ["O", 0.9376, 0.9378, 0.7419], ["O", 0.7314, 0.7336, 0.728], ["B", 0.6787, 0.6072, 0.9456], ["O", 0.4673, 0.8375, 0.9241], ["N", 0.9759, 0.0018, 0.8622], ["O", 0.9196, 0.7451, 0.768], ["N", 0.2553, 0.4661, 0.9267], ["O", 0.7151, 0.3148, 0.6247], ["B", 0.7095, 0.0414, 0.952], ["O", 0.3868, 0.4284, 0.8324]]}, "structure_after_r2scan": {"lattice_angstrom": [[9.567, 5.524, 0.0], [-9.567, 5.524, 0.0], [0.0, 0.0, 47.63]], "sites_fractional": [["Ga", 0.9982, 0.5, 0.5877], ["Ga", 0.1723, 0.8394, 0.5902], ["Ga", 0.9947, 0.0007, 0.5843], ["Ga", 0.1606, 0.3404, 0.5916], ["Ga", 0.3306, 0.6663, 0.5866], ["Ga", 0.3259, 0.1635, 0.59], ["Ga", 0.5072, 0.5049, 0.5897], ["Ga", 0.6553, 0.8282, 0.588], ["Ga", 0.5037, 0.0041, 0.5873], ["Ga", 0.6697, 0.3323, 0.5885], ["Ga", 0.8326, 0.6582, 0.5902], ["Ga", 0.836, 0.1761, 0.593], ["N", 0.1674, 0.6711, 0.5757], ["N", 0.3368, 0.0053, 0.575], ["N", 0.162, 0.1719, 0.5762], ["N", 0.3374, 0.5015, 0.5771], ["N", 0.4942, 0.8322, 0.5732], ["N", 0.497, 0.3322, 0.5777], ["N", 0.6708, 0.6706, 0.5756], ["N", 0.8251, 0.9987, 0.5771], ["N", 0.6703, 0.1666, 0.5752], ["N", 0.8326, 0.4992, 0.5726], ["N", 0.9998, 0.8338, 0.577], ["N", 0.0, 0.3346, 0.574], ["Ga", 0.166, 0.6669, 0.5346], ["Ga", 0.3342, 0.0009, 0.5346], ["Ga", 0.1672, 0.1693, 0.5347], ["Ga", 0.3336, 0.4994, 0.5352], ["Ga", 0.4992, 0.8335, 0.5333], ["Ga", 0.5002, 0.333, 0.5356], ["Ga", 0.668, 0.6672, 0.5348], ["Ga", 0.8308, 0.0009, 0.535], ["Ga", 0.6685, 0.1673, 0.5348], ["Ga", 0.8334, 0.4996, 0.5336], ["Ga", 0.9995, 0.8315, 0.5349], ["Ga", 0.9997, 0.3331, 0.5346], ["N", 0.0, 0.5, 0.5211], ["N", 0.1667, 0.8333, 0.5211], ["N", 0.0, 0.0, 0.5211], ["N", 0.1667, 0.3333, 0.5211], ["N", 0.3333, 0.6667, 0.5211], ["N", 0.3333, 0.1667, 0.5211], ["N", 0.5, 0.5, 0.5211], ["N", 0.6667, 0.8333, 0.5211], ["N", 0.5, 0.0, 0.5211], ["N", 0.6667, 0.3333, 0.5211], ["N", 0.8333, 0.6667, 0.5211], ["N", 0.8333, 0.1667, 0.5211], ["Ga", 0.0, 0.5, 0.48], ["Ga", 0.1667, 0.8333, 0.48], ["Ga", 0.0, 0.0, 0.48], ["Ga", 0.1667, 0.3333, 0.48], ["Ga", 0.3333, 0.6667, 0.48], ["Ga", 0.3333, 0.1667, 0.48], ["Ga", 0.5, 0.5, 0.48], ["Ga", 0.6667, 0.8333, 0.48], ["Ga", 0.5, 0.0, 0.48], ["Ga", 0.6667, 0.3333, 0.48], ["Ga", 0.8333, 0.6667, 0.48], ["Ga", 0.8333, 0.1667, 0.48], ["N", 0.1667, 0.6667, 0.4666], ["N", 0.3333, 1.0, 0.4666], ["N", 0.1667, 0.1667, 0.4666], ["N", 0.3333, 0.5, 0.4666], ["N", 0.5, 0.8333, 0.4666], ["N", 0.5, 0.3333, 0.4666], ["N", 0.6667, 0.6667, 0.4666], ["N", 0.8333, 1.0, 0.4666], ["N", 0.6667, 0.1667, 0.4666], ["N", 0.8333, 0.5, 0.4666], ["N", 0.0, 0.8333, 0.4666], ["N", 1.0, 0.3333, 0.4666], ["Ga", 0.1667, 0.6667, 0.4255], ["Ga", 0.3333, 1.0, 0.4255], ["Ga", 0.1667, 0.1667, 0.4255], ["Ga", 0.3333, 0.5, 0.4255], ["Ga", 0.5, 0.8333, 0.4255], ["Ga", 0.5, 0.3333, 0.4255], ["Ga", 0.6667, 0.6667, 0.4255], ["Ga", 0.8333, 1.0, 0.4255], ["Ga", 0.6667, 0.1667, 0.4255], ["Ga", 0.8333, 0.5, 0.4255], ["Ga", 0.0, 0.8333, 0.4255], ["Ga", 1.0, 0.3333, 0.4255], ["N", 0.0, 0.5, 0.412], ["N", 0.1667, 0.8333, 0.412], ["N", 0.0, 0.0, 0.412], ["N", 0.1667, 0.3333, 0.412], ["N", 0.3333, 0.6667, 0.412], ["N", 0.3333, 0.1667, 0.412], ["N", 0.5, 0.5, 0.412], ["N", 0.6667, 0.8333, 0.412], ["N", 0.5, 0.0, 0.412], ["N", 0.6667, 0.3333, 0.412], ["N", 0.8333, 0.6667, 0.412], ["N", 0.8333, 0.1667, 0.412], ["Ga", 0.0, 0.5, 0.371], ["Ga", 0.1667, 0.8333, 0.371], ["Ga", 0.0, 0.0, 0.371], ["Ga", 0.1667, 0.3333, 0.371], ["Ga", 0.3333, 0.6667, 0.371], ["Ga", 0.3333, 0.1667, 0.371], ["Ga", 0.5, 0.5, 0.371], ["Ga", 0.6667, 0.8333, 0.371], ["Ga", 0.5, 0.0, 0.371], ["Ga", 0.6667, 0.3333, 0.371], ["Ga", 0.8333, 0.6667, 0.371], ["Ga", 0.8333, 0.1667, 0.371], ["N", 0.1667, 0.6667, 0.3575], ["N", 0.3333, 1.0, 0.3575], ["N", 0.1667, 0.1667, 0.3575], ["N", 0.3333, 0.5, 0.3575], ["N", 0.5, 0.8333, 0.3575], ["N", 0.5, 0.3333, 0.3575], ["N", 0.6667, 0.6667, 0.3575], ["N", 0.8333, 1.0, 0.3575], ["N", 0.6667, 0.1667, 0.3575], ["N", 0.8333, 0.5, 0.3575], ["N", 0.0, 0.8333, 0.3575], ["N", 1.0, 0.3333, 0.3575], ["H", 0.3333, 1.0, 0.3361], ["H", 0.1667, 0.1667, 0.3361], ["H", 0.3333, 0.5, 0.3361], ["H", 0.5, 0.8333, 0.3361], ["H", 0.6667, 0.6667, 0.3361], ["H", 0.6667, 0.1667, 0.3361], ["H", 0.8333, 0.5, 0.3361], ["H", 0.0, 0.8333, 0.3361], ["H", 1.0, 0.3333, 0.3361], ["Ga", 0.0072, 0.4994, 0.0008], ["Ga", 0.1637, 0.8274, 0.0004], ["Ga", 0.0015, 0.9957, 0.9988], ["Ga", 0.1627, 0.3273, 0.0016], ["Ga", 0.3376, 0.6699, 0.0035], ["Ga", 0.339, 0.1677, 0.9979], ["Ga", 0.5059, 0.503, 0.9988], ["Ga", 0.6698, 0.8325, 0.0051], ["Ga", 0.5077, 0.9989, 0.0007], ["Ga", 0.6656, 0.3311, 0.0004], ["Ga", 0.8321, 0.6727, 0.9976], ["Ga", 0.8311, 0.1672, 0.0], ["N", 0.1695, 0.6648, 0.0154], ["N", 0.3351, 0.9967, 0.0117], ["N", 0.1693, 0.1622, 0.0125], ["N", 0.3351, 0.4993, 0.0122], ["N", 0.5028, 0.8302, 0.016], ["N", 0.4998, 0.3352, 0.0135], ["N", 0.6663, 0.6652, 0.0152], ["N", 0.8367, 0.0011, 0.0131], ["N", 0.6665, 0.1674, 0.0149], ["N", 0.8377, 0.5034, 0.0107], ["N", 0.0007, 0.8299, 0.0138], ["N", 0.9966, 0.3312, 0.0145], ["Ga", 0.1664, 0.6666, 0.0556], ["Ga", 0.3336, 0.9999, 0.0536], ["Ga", 0.1674, 0.1652, 0.0539], ["Ga", 0.3344, 0.4997, 0.0542], ["Ga", 0.4999, 0.8334, 0.0562], ["Ga", 0.4995, 0.3334, 0.0541], ["Ga", 0.6665, 0.6653, 0.0554], ["Ga", 0.8352, 0.0014, 0.0547], ["Ga", 0.6667, 0.1671, 0.055], ["Ga", 0.834, 0.5012, 0.0533], ["Ga", 0.9997, 0.8325, 0.0542], ["Ga", 0.9989, 0.3332, 0.0549], ["N", 0.0, 0.5, 0.068], ["N", 0.1667, 0.8333, 0.068], ["N", 0.0, 0.0, 0.068], ["N", 0.1667, 0.3333, 0.068], ["N", 0.3333, 0.6667, 0.068], ["N", 0.3333, 0.1667, 0.068], ["N", 0.5, 0.5, 0.068], ["N", 0.6667, 0.8333, 0.068], ["N", 0.5, 0.0, 0.068], ["N", 0.6667, 0.3333, 0.068], ["N", 0.8333, 0.6667, 0.068], ["N", 0.8333, 0.1667, 0.068], ["Ga", 0.0, 0.5, 0.1091], ["Ga", 0.1667, 0.8333, 0.1091], ["Ga", 0.0, 0.0, 0.1091], ["Ga", 0.1667, 0.3333, 0.1091], ["Ga", 0.3333, 0.6667, 0.1091], ["Ga", 0.3333, 0.1667, 0.1091], ["Ga", 0.5, 0.5, 0.1091], ["Ga", 0.6667, 0.8333, 0.1091], ["Ga", 0.5, 0.0, 0.1091], ["Ga", 0.6667, 0.3333, 0.1091], ["Ga", 0.8333, 0.6667, 0.1091], ["Ga", 0.8333, 0.1667, 0.1091], ["N", 0.1667, 0.6667, 0.1225], ["N", 0.3333, 1.0, 0.1225], ["N", 0.1667, 0.1667, 0.1225], ["N", 0.3333, 0.5, 0.1225], ["N", 0.5, 0.8333, 0.1225], ["N", 0.5, 0.3333, 0.1225], ["N", 0.6667, 0.6667, 0.1225], ["N", 0.8333, 1.0, 0.1225], ["N", 0.6667, 0.1667, 0.1225], ["N", 0.8333, 0.5, 0.1225], ["N", 0.0, 0.8333, 0.1225], ["N", 1.0, 0.3333, 0.1225], ["Ga", 0.1667, 0.6667, 0.1636], ["Ga", 0.3333, 1.0, 0.1636], ["Ga", 0.1667, 0.1667, 0.1636], ["Ga", 0.3333, 0.5, 0.1636], ["Ga", 0.5, 0.8333, 0.1636], ["Ga", 0.5, 0.3333, 0.1636], ["Ga", 0.6667, 0.6667, 0.1636], ["Ga", 0.8333, 1.0, 0.1636], ["Ga", 0.6667, 0.1667, 0.1636], ["Ga", 0.8333, 0.5, 0.1636], ["Ga", 0.0, 0.8333, 0.1636], ["Ga", 1.0, 0.3333, 0.1636], ["N", 0.0, 0.5, 0.177], ["N", 0.1667, 0.8333, 0.177], ["N", 0.0, 0.0, 0.177], ["N", 0.1667, 0.3333, 0.177], ["N", 0.3333, 0.6667, 0.177], ["N", 0.3333, 0.1667, 0.177], ["N", 0.5, 0.5, 0.177], ["N", 0.6667, 0.8333, 0.177], ["N", 0.5, 0.0, 0.177], ["N", 0.6667, 0.3333, 0.177], ["N", 0.8333, 0.6667, 0.177], ["N", 0.8333, 0.1667, 0.177], ["Ga", 0.0, 0.5, 0.2181], ["Ga", 0.1667, 0.8333, 0.2181], ["Ga", 0.0, 0.0, 0.2181], ["Ga", 0.1667, 0.3333, 0.2181], ["Ga", 0.3333, 0.6667, 0.2181], ["Ga", 0.3333, 0.1667, 0.2181], ["Ga", 0.5, 0.5, 0.2181], ["Ga", 0.6667, 0.8333, 0.2181], ["Ga", 0.5, 0.0, 0.2181], ["Ga", 0.6667, 0.3333, 0.2181], ["Ga", 0.8333, 0.6667, 0.2181], ["Ga", 0.8333, 0.1667, 0.2181], ["N", 0.1667, 0.6667, 0.2316], ["N", 0.3333, 1.0, 0.2316], ["N", 0.1667, 0.1667, 0.2316], ["N", 0.3333, 0.5, 0.2316], ["N", 0.5, 0.8333, 0.2316], ["N", 0.5, 0.3333, 0.2316], ["N", 0.6667, 0.6667, 0.2316], ["N", 0.8333, 1.0, 0.2316], ["N", 0.6667, 0.1667, 0.2316], ["N", 0.8333, 0.5, 0.2316], ["N", 0.0, 0.8333, 0.2316], ["N", 1.0, 0.3333, 0.2316], ["H", 0.3333, 1.0, 0.253], ["H", 0.1667, 0.1667, 0.253], ["H", 0.3333, 0.5, 0.253], ["H", 0.5, 0.8333, 0.253], ["H", 0.6667, 0.6667, 0.253], ["H", 0.6667, 0.1667, 0.253], ["H", 0.8333, 0.5, 0.253], ["H", 0.0, 0.8333, 0.253], ["H", 1.0, 0.3333, 0.253], ["O", 0.1391, 0.4074, 0.7209], ["O", 0.3918, 0.5433, 0.7839], ["N", 0.9137, 0.21, 0.6291], ["O", 0.8797, 0.5511, 0.8386], ["Y", 0.5772, 0.0017, 0.7536], ["O", 0.1267, 0.3155, 0.9648], ["N", 0.1487, 0.9922, 0.6689], ["N", 0.3811, 0.1892, 0.9584], ["N", 0.1259, 0.8106, 0.9014], ["O", 0.1562, 0.1803, 0.7007], ["O", 0.6403, 0.1976, 0.7375], ["B", 0.9835, 0.863, 0.7499], ["B", 0.182, 0.7313, 0.8876], ["N", 0.7231, 0.9584, 0.7216], ["O", 0.8834, 0.3601, 0.7943], ["B", 0.5623, 0.6181, 0.7161], ["O", 0.7511, 0.9258, 0.7916], ["B", 0.9914, 0.6405, 0.8216], ["O", 0.6818, 0.4736, 0.872], ["B", 0.4192, 0.4613, 0.8012], ["N", 0.5547, 0.9646, 0.9647], ["O", 0.5879, 0.2463, 0.8016], ["O", 0.905, 0.1884, 0.7667], ["B", 0.1871, 0.6746, 0.9587], ["B", 0.5304, 0.2763, 0.9468], ["B", 0.5737, 0.9536, 0.9059], ["Y", 0.4999, 0.2104, 0.8765], ["B", 0.7506, 0.8104, 0.803], ["B", 0.9699, 0.6182, 0.6944], ["B", 0.0136, 0.3714, 0.6363], ["O", 0.4183, 0.5795, 0.6615], ["N", 0.4906, 0.3936, 0.7913], ["B", 0.9147, 0.8401, 0.9474], ["B", 0.4443, 0.6855, 0.7869], ["O", 0.6781, 0.0636, 0.921], ["O", 0.2636, 0.1289, 0.6265], ["Y", 0.4238, 0.7479, 0.8539], ["B", 0.5982, 0.4299, 0.6914], ["N", 0.6235, 0.1489, 0.8458], ["O", 0.501, 0.298, 0.7467], ["B", 0.245, 0.9497, 0.7583], ["B", 0.6265, 0.9361, 0.6993], ["O", 0.9993, 0.9612, 0.9617], ["O", 0.0357, 0.3999, 0.6676], ["O", 0.594, 0.3123, 0.7007], ["O", 0.0548, 0.1509, 0.6583], ["O", 0.1851, 0.6327, 0.9049], ["B", 0.6403, 0.1756, 0.8166], ["O", 0.3313, 0.7545, 0.6348], ["B", 0.0798, 0.9966, 0.8571], ["O", 0.7098, 0.694, 0.7873], ["B", 0.9334, 0.1093, 0.6429], ["O", 0.4411, 0.6236, 0.7195], ["B", 0.5819, 0.2683, 0.7281], ["B", 0.5623, 0.4052, 0.7644], ["B", 0.2622, 0.8233, 0.6458], ["N", 0.2009, 0.8802, 0.6286], ["O", 0.5365, 0.302, 0.9189], ["B", 0.98, 0.759, 0.9041], ["O", 0.6651, 0.9378, 0.6718], ["O", 0.2517, 0.6429, 0.7375], ["B", 0.1581, 0.4311, 0.9501], ["O", 0.4373, 0.2653, 0.8345], ["B", 0.7696, 0.6473, 0.7679], ["B", 0.2645, 0.5679, 0.9052], ["B", 0.7302, 0.8789, 0.6576], ["O", 0.0644, 0.7818, 0.828], ["O", 0.4764, 0.7529, 0.8112], ["B", 0.3116, 0.1147, 0.9351], ["B", 0.934, 0.3692, 0.6882], ["B", 0.7678, 0.8627, 0.7281], ["N", 0.2624, 0.8457, 0.6761], ["Y", 0.4214, 0.444, 0.9136], ["O", 0.9153, 0.4841, 0.6961], ["O", 0.367, 0.5897, 0.8862], ["N", 0.706, 0.1178, 0.7979], ["B", 0.8353, 0.943, 0.8446], ["B", 0.7293, 0.574, 0.8962], ["B", 0.8383, 0.2274, 0.7842], ["B", 0.4528, 0.8504, 0.949], ["N", 0.9694, 0.4737, 0.626], ["O", 0.6948, 0.5122, 0.7588], ["B", 0.3871, 0.6754, 0.7382], ["B", 0.8328, 0.4586, 0.6282], ["O", 0.5614, 0.5448, 0.6282], ["B", 0.2053, 0.0051, 0.6406], ["B", 0.3767, 0.8795, 0.692], ["Y", 0.2338, 0.4049, 0.6768], ["B", 0.134, 0.8652, 0.6819], ["N", 0.0174, 0.7515, 0.6935], ["O", 0.5381, 0.4933, 0.7062], ["O", 0.364, 0.9627, 0.7635], ["N", 0.192, 0.9731, 0.8611], ["B", 0.7355, 0.015, 0.8099], ["B", 0.3901, 0.3515, 0.8462], ["B", 0.537, 0.6458, 0.6464], ["B", 0.6578, 0.0467, 0.8557], ["O", 0.7885, 0.8144, 0.8304], ["B", 0.5062, 0.2988, 0.8088], ["O", 0.9391, 0.8379, 0.9195], ["Y", 0.9635, 0.1622, 0.7259], ["O", 0.6575, 0.4803, 0.6663], ["O", 0.159, 0.4056, 0.6273], ["B", 0.1661, 0.8381, 0.8478], ["N", 0.6511, 0.5963, 0.916], ["O", 0.3738, 0.3322, 0.8739], ["N", 0.5686, 0.9505, 0.8771], ["O", 0.1335, 0.7568, 0.9635], ["O", 0.8666, 0.2464, 0.7], ["N", 0.4894, 0.9125, 0.7063], ["O", 0.8439, 0.9618, 0.6407], ["O", 0.8019, 0.1593, 0.9627], ["N", 0.7974, 0.7168, 0.961], ["B", 0.4733, 0.8354, 0.6293], ["B", 0.9858, 0.4806, 0.7826], ["B", 0.1417, 0.5061, 0.738], ["O", 0.4645, 0.7554, 0.7614], ["O", 0.0305, 0.6017, 0.7979], ["O", 0.6747, 0.7373, 0.6586], ["O", 0.0386, 0.4774, 0.7573], ["N", 0.747, 0.0057, 0.8398], ["N", 0.8765, 0.6379, 0.8895], ["O", 0.5353, 0.9722, 0.624], ["N", 0.2305, 0.7637, 0.8594], ["N", 0.1263, 0.943, 0.7528], ["B", 0.8271, 0.5567, 0.8639], ["O", 0.6449, 0.3203, 0.9627], ["B", 0.1174, 0.0999, 0.6775], ["O", 0.5358, 0.7539, 0.6228], ["N", 0.8041, 0.5785, 0.6261], ["B", 0.6798, 0.541, 0.6409], ["O", 0.5414, 0.5361, 0.9605], ["O", 0.3361, 0.7316, 0.9627], ["B", 0.1997, 0.9546, 0.8924], ["O", 0.1084, 0.5275, 0.9625], ["N", 0.2802, 0.0704, 0.9093], ["O", 0.9059, 0.9224, 0.738], ["O", 0.6931, 0.7192, 0.7242], ["B", 0.6707, 0.6196, 0.9455], ["O", 0.4637, 0.8405, 0.9211], ["N", 0.969, 0.0059, 0.8567], ["O", 0.9033, 0.7266, 0.7593], ["N", 0.2434, 0.4734, 0.9271], ["O", 0.7126, 0.3287, 0.6254], ["B", 0.6822, 0.0684, 0.9497], ["O", 0.3758, 0.4441, 0.8294]]}, "definitions": "The barrier for holes is the channel's valence edge less the insulator's, and that for electrons is the insulator's conduction edge less the channel's. By our own rule, the glass's valence edge passes over one filled level for every 20 anions, which in oxides usually puts it 0.2 to 0.7 eV under the highest, and with nitrogen can put it further. Its conduction edge passes over up to as many empty levels that are spread over fewer than ten atoms.", "run_times": ["r²SCAN and HSE06 on the channel's crystal (4 atoms): 11 s on 16 vCPUs (Intel Xeon).", "melt, quench and vibrations of the glass with PET-MAD, 6 runs (136 atoms): 2,813 to 3,064 s each on 4 vCPUs (AMD EPYC).", "r²SCAN relaxation of the glass in the DFT code, 6 runs (136 atoms): 104 to 662 s each on 16 vCPUs (AMD EPYC, Intel Xeon).", "levels of the glass in the DFT code, once with HSE06 and twice with dielectric-dependent PBE0, 6 runs (136 atoms): 250 to 452 s each on 16 vCPUs (AMD EPYC, Intel Xeon).", "melt and quench of the insulator on the channel with PET-MAD, 10 runs (314 atoms): 1,206 to 2,616 s each on 16 vCPUs (AMD EPYC, Intel Xeon).", "r²SCAN relaxation of the stack in the DFT code, 10 runs (404 atoms): 323 to 1,519 s each on 16 vCPUs (AMD EPYC, Intel Xeon)."]}